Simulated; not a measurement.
{"formula": "Na2MnNpSe4", "space_group": "P2/m", "property": "effective masses", "method": {"name": "r²SCAN without spin–orbit coupling or phonons, as the bare bands' conductivity masses, averaged over each edge's carriers at 300 K", "program": "The DFT code and BoltzTraP2 26.3.1", "known_error": "We have no test on magnets or on bands as narrow as its electrons', whose masses depend strongly on the functional, and whose real carriers often hop as small polarons."}, "notes": ["A carrier's mass is the harmonic mean over directions.", "The distance to the next band is the least at one k-point, among the states within 0.1 eV of the edge.", "The moments are held in their order, which a real crystal may have lost at 300 K. Another order, even of nearly the same energy, can halve or double a heavy mass.", "In reality an actinide's 5f bands are much changed by spin–orbit coupling and by correlation, which are left out, so the figures for any edge that is made of them are only a rough guide.", "The remaining notes are on the crystal's structure and ground state.", "A partly filled 5f shell has several states in r²SCAN, and a calculation can end in one that is up to 0.1 eV per atom above the lowest, with another gap and another ranking of the magnetic orders.", "The ground state's moments on neptunium are the spins alone, without the orbital moments that spin–orbit coupling brings. The real moments on neptunium, and their order, may be quite different, or they may vanish.", "r²SCAN puts the filled 5f levels of neptunium too high and the empty ones too low, so the real gap may be much wider than r²SCAN's.", "r²SCAN can choose the wrong magnetic order, or give one to a crystal that really has none."], "caution": "Some of these results are doubtful; see the notes after them.", "values": {"electron_mass_mₑ": 6.2, "electron_masses_by_direction_mₑ": {"along b": 2.8, "at 8° from a": 11, "at 8° from the normal to the ab plane": 26}, "electron_density_of_states_mass_mₑ": 8.0, "effective_density_of_conduction_states_at_300_K_per_cm3": 5.7e+20, "distance_to_the_next_conduction_band_of_its_spin_eV": 0.02, "hole_mass_mₑ": 1.5, "hole_masses_by_direction_mₑ": {"along b": 0.75, "at 3° from [101]": 1.5, "at 7° from [10−1]": 34}, "hole_density_of_states_mass_mₑ": 2.7, "effective_density_of_valence_states_at_300_K_per_cm3": 1.1e+20, "distance_to_the_next_valence_band_of_its_spin_eV": 0.23}, "structure": {"cell": {"a": 6.888, "b": 4.097, "c": 7.298, "beta": 108.54}, "sites": [["Na", "1a", 0, 0, 0], ["Na", "1e", 0.5, 0.5, 0], ["Mn", "1f", 0, 0.5, 0.5], ["Np", "1g", 0.5, 0, 0.5], ["Se", "2m", 0.2345, 0, 0.7191], ["Se", "2n", 0.2504, 0.5, 0.2695]], "relaxed_in": "r²SCAN", "starting_structure": "a calculated one from the Alexandria database"}, "ground_state": {"method": "r²SCAN", "program": "dft", "energy_above_hull_meV_per_atom": 9, "magnetic_order": "antiferromagnetic"}, "notes_on_the_results": {"notes": ["The gap of these bands, 0.71 eV, is well under HSE06's, 1.60, so their edges may be other states than the real ones, or have other shapes.", "The magnetic cell is twice as large as the crystal's primitive cell. That folds the bands, so the next band can be the same one, brought from another wavevector.", "The remaining notes are on the crystal's structure and ground state.", "In its magnetic order, a distortion shifts atoms by up to 0.02 Å, which is averaged out in the structure that is given."]}, "run_times": {"this_property": ["r²SCAN single point with band energies, 5 runs (16 atoms, 120 k-points, spin-polarised): from 85 s (bands at 42 k-points) to 9.0 min (bands at 255 k-points) on 16 vCPUs, summing to 30 min.", "BoltzTraP2, band interpolation and Boltzmann transport (16 atoms, 12 bands, 538 irreducible k-points): 7 s on 4 vCPUs (AMD EPYC).", "Together these used 8.0 vCPU-hours."]}}